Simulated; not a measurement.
{"formula": "ZrNi4Ir", "space_group": "F-43m", "property": "magnetic ground state among collinear orders", "method": {"name": "r²SCAN", "program": "dft", "known_error": "On metals of V to Ni other than oxides and halides in our tests, it told rightly whether a magnet has a net moment or is an antiferromagnet in 82 of 96, made strong magnets' net moments 14% too large on average, and gave moments to 13 of 22 that have no magnetic order. Its competing phases and elements may have used any of our builds. Put on one zero, their energies agreed within 0.13 meV per atom in nine of ten, but about one magnetic run in fifty ended in another state."}, "notes": ["The moments are spins alone, and a site's is that within a sphere whose radius is about 0.4 of its atom's shortest bond.", "The values with spin–orbit coupling rest on a further run, with no atom moved and the spins started along c. All the others leave it out.", "Moments that are too large can reverse the polarisation's sign, as they do in iron.", "In our tests r²SCAN made most magnetic metals' net moments too large, a few by over half. A weak moment can be several times too large, and even a large one may not be real."], "caution": "Some of these results are doubtful; see the notes after them.", "structure": {"cell": {"a": 6.707}, "sites": [["Zr", "4a", 0, 0, 0], ["Ni", "16e", 0.6233, 0.6233, 0.6233], ["Ir", "4c", 0.25, 0.25, 0.25]], "relaxed_in": "r²SCAN", "starting_structure": "a calculated one, made by putting other elements into a structure from the Materials Project or the Crystallography Open Database and relaxing it with the learned potential PET-OMat"}, "values": {"magnetic_order": "ferromagnetic", "kind_of_order_is_decided_in_this_method": true, "net_moment_μB_per_formula_unit": 1.66, "magnetisation_T": 0.26, "site_moments_μB": {"Zr": -0.13, "Ni": 0.44, "Ir": 0.33}, "spin_polarisation_at_fermi_level_percent": -33, "with_spin_orbit": {"sizes_of_spin_moments_μB": {"Ni": 0.41, "Ir": 0.28}, "net_spin_moment_μB_per_formula_unit": 1.5}, "without_it_on_the_same_k_points": {"sizes_of_spin_moments_μB": {"Ni": 0.42, "Ir": 0.29}, "net_spin_moment_μB_per_formula_unit": 1.52}, "list_of_orders": [{"order": "parallel spins", "energy_meV_per_magnetic_atom": 0}, {"order": "spins opposed in half of the Ni–Ni pairs at 2.40 Å (0.2 μB on Ir)", "energy_meV_per_magnetic_atom": 18.0}, {"order": "spins opposed in 2/3 of the Ni–Ni pairs at 2.40 Å (no moment on Ir)", "energy_meV_per_magnetic_atom": 19.7}, {"order": "no moments", "energy_meV_per_magnetic_atom": 24}]}, "ground_state": {"method": "r²SCAN", "program": "dft", "energy_above_hull_meV_per_atom": 0}, "notes_on_the_results": {"notes": ["By their coarse meshes of k-points, the list's energies can be several meV off.", "The polarisation is averaged over about 0.1 eV, and is negative since it favours the minority spin.", "DFT often gives a metal weak moments that the real one lacks, so this one's may not be real.", "This is the lowest state found from 11 collinear starts. The list's distances and energies, per Ni or Ir atom, are from rougher runs with fewer k-points, on the structure relaxed from parallel spins. With the two compared states relaxed and with the full k-points, the best other state lies 17.3 meV per Ni or Ir atom higher."]}}